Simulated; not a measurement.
{"formula": "ScWC2", "space_group": "R-3m", "property": "Bader charges", "method": {"name": "r²SCAN, with Bader's analysis of the density", "program": "our DFT code", "known_error": "In our tests on over 100 crystals, our DFT code's and VASP's mean charges of an element differed by 0.01 e in the median, and by about 0.3 e at most, in perchlorates, where our DFT code's match a calculation with all the electrons."}, "notes": ["A Bader charge is not an oxidation state: in a salt it's usually smaller, and in an alloy it also counts how the atoms share the space.", "Our own script averages the atoms' charges, and gives any maximum of the density on a bond between two like atoms of a non-metal or metalloid to those atoms.", "Electrons between the atoms, as in an electride, count as an atom's unless the density has a maximum there.", "The values leave out spin–orbit coupling."], "values": {"mean_charges_e": {"Sc": 1.71, "W": 1.8, "C": -1.76}, "mean_basin_volumes_Å3": {"Sc": 8.7, "W": 11.4, "C": 12.1}}, "structure": {"cell": {"a": 3.122, "c": 15.78}, "sites": [["Sc", "3a", 0, 0, 0], ["W", "3b", 0, 0, 0.5], ["C", "6c", 0, 0, 0.2438]], "relaxed_in": "r²SCAN", "starting_structure": "a calculated one from the Open Quantum Materials Database"}, "ground_state": {"method": "r²SCAN", "program": "our DFT code", "energy_above_hull_meV_per_atom": 0, "magnetic_order": "none"}, "run_times": {"this_property": ["Our DFT code, r²SCAN single point with Bader charges (4 atoms, 5,324 k-points): 14 s on 4 vCPUs (AMD EPYC)."]}}